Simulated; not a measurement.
{"formula": "Zr6PtSe2", "space_group": "P-62m", "property": "electric field gradients and quadrupole couplings", "method": {"name": "r²SCAN", "program": "dft", "known_error": "In our tests on 74 crystals, 83 quadrupole couplings of various elements lay typically 10% from the measured ones, and within 25% four times in five, though small ones can be far off."}, "notes": ["The gradients are for atoms at rest. Vzz is the tensor's principal value of largest size. A coupling is the size of eQVzz/h, for the isotope's tabulated quadrupole moment Q (Stone, IAEA, INDC(NDS)-0833, 2021). A site's number counts its element's sites in the structure's order.", "Spin–orbit coupling is left out, which can move the gradients at and beside Pt. In our tests it moved some heavy elements' by next to nothing, and Bi's in Bi₂Se₃ by over half."], "caution": "Some of these results are doubtful; see the notes after them.", "values": {"sites": {"Zr1": {"Vzz_1e21_V_per_m2": -10.9, "asymmetry": 0.45, "Vzz_axis": "at right angles to c (towards a neighbouring Pt)", "isotope": "91Zr", "quadrupole_coupling_size_MHz": 46.4, "highest_NQR_line_MHz": 13.4}, "Zr2": {"Vzz_1e21_V_per_m2": -8.23, "asymmetry": 0.65, "Vzz_axis": "along c", "isotope": "91Zr", "quadrupole_coupling_size_MHz": 35.0, "highest_NQR_line_MHz": 9.82}, "Pt": {"Vzz_1e21_V_per_m2": null}, "Se": {"Vzz_1e21_V_per_m2": -3.11, "asymmetry": 0.0}}}, "structure": {"cell": {"a": 7.525, "c": 3.703}, "sites": [["Zr", "3f", 0.4158, 0, 0], ["Zr", "3g", 0.743, 0, 0.5], ["Pt", "1a", 0, 0, 0], ["Se", "2d", "1/3", "2/3", 0.5]], "relaxed_in": "r²SCAN", "starting_structure": "a calculated one from the Alexandria database"}, "ground_state": {"method": "r²SCAN", "program": "dft", "energy_above_hull_meV_per_atom": 50, "magnetic_order": "none"}, "notes_on_the_results": {"notes": ["In 10²¹ V/m², Vzz comes out as +15.3 (asymmetry 0.00) at Pt. That isn't given as a value, since it's what is left of large parts that cancel, on which our codes have disagreed.", "At Se, a coarser mesh of k-points may change the gradient by up to a quarter, or by 0.04 × 10²¹ V/m² where it is small."]}, "run_times": {"this_property": ["r²SCAN single point with electric field gradients (9 atoms, 2,662 k-points): 33 s on 16 vCPUs (Intel Xeon).", "r²SCAN single point with electric field gradients (9 atoms, 1,377 k-points): 62 s on 4 vCPUs (Intel Xeon).", "Together these used 13 vCPU-minutes."]}}